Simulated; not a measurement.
{"formula": "Fe3CuSb8", "space_group": "P2/m", "property": "electric field gradients and quadrupole couplings", "method": {"name": "r²SCAN", "program": "dft", "known_error": "In our tests on 74 crystals, none a known magnet or with a U, 83 quadrupole couplings lay typically 10% from the measured ones, but small ones can be far off, and in four salts with nearly degenerate d orbitals Fe's Mössbauer splittings were mostly 1.6 to 3 times too large."}, "notes": ["The gradients are for atoms at rest. Vzz is the tensor's principal value of largest size. A coupling is the size of eQVzz/h, for the isotope's tabulated quadrupole moment Q (Stone, IAEA, INDC(NDS)-0833, 2021). A site's number counts its element's sites in the structure's order.", "Spin–orbit coupling is left out, which can move the gradients at and beside Sb. In our tests it moved some heavy elements' by next to nothing, and Bi's in Bi₂Se₃ by over half.", "The gradients are those of the magnetic state, whose order, uneven filling of the orbitals or slight distortion can give a site a gradient or an asymmetry that the structure's symmetry forbids. Where it makes a site's atoms differ, the largest is given. An NQR line leaves out the hyperfine field of that order, which would split it.", "The remaining notes are on the crystal's structure and ground state.", "r²SCAN puts the magnetic metals Cr, Fe and Co too low in energy beside many of their compounds, so one that has been made can seem unstable, most of all where that element is among its competing phases.", "r²SCAN can give a metal moments that are too large, or that the real one lacks, and can choose the wrong order."], "caution": "Some of these results are doubtful; see the notes after them.", "values": {"sites": {"Fe1": {"Vzz_1e21_V_per_m2": 3.71, "asymmetry": 0.22}, "Fe2": {"Vzz_1e21_V_per_m2": -5.88, "asymmetry": 0.92}, "Cu": {"Vzz_1e21_V_per_m2": -1.25, "asymmetry": 0.77, "Vzz_axis": "towards a neighbouring Sb", "isotope": "63Cu", "quadrupole_coupling_size_MHz": 6.66, "highest_NQR_line_MHz": 3.64}, "Sb1": {"Vzz_1e21_V_per_m2": -15.0, "asymmetry": 0.59, "isotope": "121Sb", "quadrupole_coupling_size_MHz": 197, "highest_NQR_line_MHz": 55.7}, "Sb2": {"Vzz_1e21_V_per_m2": -20.4, "asymmetry": 0.18, "isotope": "121Sb", "quadrupole_coupling_size_MHz": 268, "highest_NQR_line_MHz": 80.0}, "Sb3": {"Vzz_1e21_V_per_m2": -21.1, "asymmetry": 0.08, "isotope": "121Sb", "quadrupole_coupling_size_MHz": 277, "highest_NQR_line_MHz": 83.1}, "Sb4": {"Vzz_1e21_V_per_m2": -24.1, "asymmetry": 0.45, "isotope": "121Sb", "quadrupole_coupling_size_MHz": 317, "highest_NQR_line_MHz": 91.7}}}, "structure": {"cell": {"a": 5.698, "b": 3.45, "c": 13.054, "beta": 90.04}, "sites": [["Fe", "1a", 0, 0, 0], ["Fe", "2n", 0.4973, 0.5, 0.7501], ["Cu", "1c", 0, 0, 0.5], ["Sb", "2m", 0.1974, 0, 0.6855], ["Sb", "2m", 0.2058, 0, 0.1792], ["Sb", "2n", 0.3028, 0.5, 0.928], ["Sb", "2n", 0.3161, 0.5, 0.4257]], "relaxed_in": "r²SCAN", "starting_structure": "a calculated one, made by putting other elements into a structure from the Materials Project or the Crystallography Open Database and relaxing it with the learned potential PET-OMat"}, "ground_state": {"method": "r²SCAN", "program": "dft", "energy_above_hull_meV_per_atom": 81, "magnetic_order": "antiferromagnetic"}, "notes_on_the_results": {"notes": ["By Löwdin's projections, Cu's d orbitals hold 9.68 electrons, and dxy + dx²−y² − (dxz + dyz)/2 − dz² is +0.01, with z along the axis of Vzz. These counts move charge from anions to cations, so they compare only between sites with like neighbours, and to about 0.03 electron. A positive imbalance makes Vzz more positive, but uneven p orbitals, which aren't counted, often outweigh it.", "At Fe1, Fe2, Sb1, Sb2, Sb3 and Sb4, a coarser mesh of k-points may change the gradient by up to a quarter, or by 0.04 × 10²¹ V/m² where it is small.", "Where the asymmetry is near 1, Vzz's sign and axis say little."]}, "run_times": {"this_property": ["r²SCAN single point with electric field gradients, 2 runs (24 atoms, spin-polarised): 1.7 min (168 k-points) and 3.2 min (360 k-points) on 16 vCPUs (AMD EPYC).", "r²SCAN single point (24 atoms, 180 k-points, spin-polarised): 2.5 min on 16 vCPUs (AMD EPYC).", "Together these used 2.0 vCPU-hours."]}}